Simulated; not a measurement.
{"formula": "Na2O", "space_group": "Fm-3m", "property": "elastic stiffness", "method": {"name": "r²SCAN, from the stresses under strains of about 1% with the atoms relaxed, at 0 K", "program": "dft", "known_error": "In our tests of r²SCAN on semiconductors and insulators without moments, the bulk modulus was typically 6% from the measured one (167 crystals), and the shear modulus 4%, mostly too high (57)."}, "notes": ["The constants are the independent ones, in Voigt's notation.", "The first three moduli are a polycrystal's, as Hill's means of Reuss's and Voigt's bounds, and they give the sound speeds and the Debye temperature. The hydrostatic bulk modulus is a single crystal's, in the limit of zero pressure. The minimum conductivity is Cahill's estimate of what vibrations alone would carry in the same solid fully disordered, at high temperature, and isn't the crystal's.", "An elastically stable crystal can still have unstable vibrations.", "The remaining notes are on the crystal's structure and ground state.", "The gap in r²SCAN is typically 20 to 30% too narrow, by our tests."], "values": {"bulk_modulus_GPa": 52.6, "shear_modulus_GPa": 34.7, "young_modulus_GPa": 85.4, "poisson_ratio": 0.23, "elastically_stable": true, "elastic_constants_GPa": {"C11": 113, "C12": 22.3, "C44": 29.0}, "density_g_per_cm3": 2.48, "hydrostatic_bulk_modulus_GPa": 52.6, "bulk_modulus_bounds_GPa": [52.6, 52.6], "shear_modulus_bounds_GPa": [33.9, 35.6], "universal_anisotropy_index": 0.25, "bulk_over_shear_modulus": 1.51, "young_moduli_along_x_y_z_GPa": [106, 106, 106], "linear_compressibilities_along_x_y_z_per_TPa": [6.34, 6.34, 6.34], "longitudinal_sound_speed_km_per_s": 6.32, "transverse_sound_speed_km_per_s": 3.74, "mean_sound_speed_km_per_s": 4.15, "debye_temperature_K": 514, "minimum_lattice_thermal_conductivity_W_per_m_K": 1.3}, "measured": ["Measured: bulk modulus 55.6 GPa (synchrotron powder X-ray diffraction in a diamond anvil cell).", "Measured: density 2.36 g/cm³.", "Measured: density 2.395 g/cm³."], "structure": {"cell": {"a": 5.498}, "sites": [["Na", "8c", 0.25, 0.25, 0.25], ["O", "4a", 0, 0, 0]], "relaxed_in": "r²SCAN", "starting_structure": "a measured one from the Crystallography Open Database"}, "ground_state": {"method": "r²SCAN", "program": "dft", "energy_above_hull_meV_per_atom": 0, "magnetic_order": "none"}, "run_times": {"this_property": ["r²SCAN relaxation in a fixed cell for the elastic constants, 2 runs (3 atoms, 432 k-points, 3 steps): 6 s each on 4 vCPUs (AMD EPYC)."]}}